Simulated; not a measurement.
{"formula": "Ru5GaGe4", "space_group": "P4/mmm", "property": "Bader charges", "method": {"name": "r²SCAN, with Bader's analysis of the density", "program": "our DFT code", "known_error": "In our tests on over 100 crystals, our DFT code's and VASP's mean charges of an element differed by 0.01 e in the median, and by about 0.3 e at most, in perchlorates, where our DFT code's match a calculation with all the electrons."}, "notes": ["Sites are numbered by element in the order of the structure's list, and are given only where an element's atoms differ by 0.05 e or more.", "A Bader charge is not an oxidation state: in a salt it's usually smaller, and in an alloy it also counts how the atoms share the space.", "Our own script averages the atoms' charges, and gives any maximum of the density on a bond between two like atoms of a non-metal or metalloid to those atoms.", "Electrons between the atoms, as in an electride, count as an atom's unless the density has a maximum there."], "structure": {"cell": {"a": 3.004, "c": 15.029}, "sites": [["Ru", "1a", 0, 0, 0], ["Ru", "2g", 0, 0, 0.1988], ["Ru", "2g", 0, 0, 0.3968], ["Ga", "1d", 0.5, 0.5, 0.5], ["Ge", "2h", 0.5, 0.5, 0.1008], ["Ge", "2h", 0.5, 0.5, 0.3033]], "relaxed_in": "r²SCAN", "starting_structure": "a calculated one from the Alexandria database"}, "values": {"mean_charges_e": {"Ru": -0.43, "Ga": 0.56, "Ge": 0.4}, "charges_of_unlike_sites_e": {"Ru1": -0.38, "Ru2": -0.37, "Ru3": -0.52}, "mean_basin_volumes_Å3": {"Ru": 15.4, "Ga": 11.1, "Ge": 11.9}}, "ground_state": {"method": "r²SCAN", "program": "our DFT code", "energy_above_hull_meV_per_atom": 22, "magnetic_order": "none"}, "run_times": {"this_property": ["Our DFT code, r²SCAN single point with Bader charges (10 atoms, 676 k-points): 29 s on 4 vCPUs (AMD EPYC)."]}}